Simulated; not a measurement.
{"formula": "YCoGe2", "space_group": "Cmcm", "property": "surface energy and work function", "of": {"face": "(0 1 0)", "termination": "Ge, with Y at 1.07 Å beneath it as cut"}, "method": {"name": "r²SCAN on a slab", "program": "dft", "known_error": "In our r²SCAN tests, work functions were 0.2 eV too low on average and up to 0.7 (37 faces of 16 crystals), and five elements' mean surface energies within 21% of measurement; compounds' are untested."}, "notes": ["The surface stress is rough: in our test on one face of a metal, it went from 0.8 to 1.9 N/m with the mesh and the thickness.", "The cut breaks 23.5 Y–Ge (3.29 Å) and 11.7 Ge–Ge (2.54 Å) bonds per nm², for the two new faces together.", "The slab is bare and stoichiometric. A learned potential (PET-OMat) chose its cut and starting positions, from which r²SCAN relaxed it. A reconstruction may have been missed, and no other thickness was tried.", "The remaining notes are on the crystal's structure and ground state.", "r²SCAN puts the magnetic metals Cr, Fe and Co too low in energy beside many of their compounds, so one that has been made can seem unstable, most of all where that element is among its competing phases."], "values": {"surface_energy_J_per_m2": 1.39, "work_function_eV": 4.72, "tensile_surface_stress_averaged_over_directions_N_per_m": 0.6, "outer_atoms_move_out_from_slab_middle_A": {"Ge": -0.08}}, "structure": {"cell": {"a": 4.137, "b": 16.461, "c": 4.114}, "sites": [["Y", "4c", 0, 0.1101, 0.25], ["Co", "4c", 0, 0.3188, 0.25], ["Ge", "4c", 0, 0.4547, 0.25], ["Ge", "4c", 0, 0.7496, 0.25]], "relaxed_in": "r²SCAN", "starting_structure": "a calculated one from the Materials Project", "slab": {"atoms": 16, "thickness_A": 16.5, "surface_cell": {"a": 4.14, "b": 4.11, "gamma": 90.0}}}, "ground_state": {"method": "r²SCAN", "program": "dft", "energy_above_hull_meV_per_atom": 7, "magnetic_order": "none"}, "run_times": {"this_property": ["The learned potential PET-OMat, first guess at the structure, which DFT may not use (8 atoms): 7 s on 4 vCPUs (Intel Xeon).", "The learned potential PET-OMat, screening and relaxations of candidate slabs, 3 runs (at most 112 atoms): from 19 s (1 face) to 3.4 min (13 faces) on 16 vCPUs, summing to 4.0 min.", "r²SCAN relaxation in a fixed cell, 3 runs (cell with vacuum): from 22 s (16 atoms, 81 k-points, 5 steps) to 56 s (32 atoms, 28 k-points, 6 steps) on 16 vCPUs (AMD EPYC), summing to 2.1 min.", "r²SCAN single point, 6 runs: from 20 s (8 atoms, 1,568 k-points) to 78 s (8 atoms, 1,560 k-points) on 16 vCPUs, summing to 4.4 min.", "Together these used 2.8 vCPU-hours.", "These runs were for 3 cuts of its faces together."]}}